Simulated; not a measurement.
{"formula": "SrP2", "space_group": "P2_1/c", "property": "point defect", "of": {"defect": "As on P's site", "site": ["P", "4e", 0.4309, 0.6017, 0.2831]}, "method": {"name": "HSE06 supercell at one k-point, with the atoms held where r²SCAN left them after a search in PBEsol, and corrected for its size", "program": "VASP 6.6.1, with our DFT code for the band gap and the permittivities, and pydefect 0.10.1 for the correction", "known_error": "This sort of defect wasn't checked systematically, but donors' levels deeper than 0.1 eV were 0.3 eV from measured ones on average, and anion vacancies' 0.5 eV."}, "notes": ["VASP then ran HSE06 on one of the defect's structures and on the perfect cell, with the atoms held. Those are the states that were stable in r²SCAN or might become so, and the hybrid hasn't tested any other charge. The valence-band top is the perfect cell's highest level, moved by r²SCAN's step from its k-point to the true top, and the gap of 1.5 eV is HSE06's by our DFT code.", "An electron that might trap itself beside it wasn't sought. Only the nearest neighbours are listed, so longer bonds may be left out."], "structure": {"cell": {"a": 6.152, "b": 11.947, "c": 7.499, "beta": 126.8}, "sites": [["Sr", "2a", 0, 0, 0], ["Sr", "4e", 0.2907, 0.1667, 0.6869], ["P", "4e", 0.1609, 0.6932, 0.3326], ["P", "4e", 0.2912, 0.6319, 0.9345], ["P", "4e", 0.4309, 0.6017, 0.2831]], "relaxed_in": "r²SCAN", "starting_structure": "a calculated one from the Materials Project"}, "values": {"host_band_gap_eV": 1.45, "stable_charges": [0], "transition_levels": []}, "ground_state": {"method": "r²SCAN", "program": "our DFT code", "energy_above_hull_meV_per_atom": 0, "magnetic_order": "none"}, "notes_on_the_results": {"notes": ["Charges from +2 to −2 were calculated, in a supercell of 54 atoms whose images lie 9.9 Å apart. There, at one mean-value k-point, away from Γ, VASP relaxed 15 defect structures with PBEsol, and then, with r²SCAN, the best at each charge that the defect held. A relaxation stops, often at its first step in the second functional, once it is predicted to gain under 4 meV more in the first or 8 meV in the second, and that gain is counted. One that runs out of steps may have up to 50 meV left. The size correction (after Kumagai and Oba) uses a static permittivity of 13.2 to 17.2 by axis. Of three sites it is on the one that is lowest at a charge of 0, by 0.00 and 0.10 eV in PBEsol. Its other charges were started only there, and on another site its levels may differ.", "The defect is neutral at every Fermi level, with no level found in the gap. No positive state was found to be stable in the gap. No negative state was found to be stable in the gap.", "Counting from the valence-band top, the study from r²SCAN's energies, in the same gap, has no level in the gap.", "At a charge of 0, it has 2 P at 2.32 to 2.37 Å, where P had 2 P at 2.20 to 2.24 Å.", "The remaining notes are on the crystal's structure and ground state.", "At its size, the gap in r²SCAN is typically 20 to 40% too narrow, by our tests, and can be under half the real one."]}, "run_times": {"this_property": ["Our DFT code, r²SCAN single point (18 atoms, 20 k-points): 11 s on 4 vCPUs (AMD EPYC).", "Our DFT code, HSE06 single point with band energies (18 atoms, 40 k-points, bands at 5 k-points): 1.8 min on 32 vCPUs (AMD EPYC).", "Our DFT code, r²SCAN single point with band energies (18 atoms, 48 k-points, bands at 4 k-points): 16 s on 4 vCPUs (AMD EPYC).", "Our DFT code, r²SCAN DFPT Γ-point phonons, permittivity and Born charges with their ground state (18 atoms, 60 k-points, further k-points of its own for the field's response): 1.9 min on 16 vCPUs (AMD EPYC).", "pydefect, finite-size charge corrections, 12 runs: 2 to 3 s each on 4 vCPUs (Intel Xeon), summing to 26 s.", "Its runs, timed or not, include those on the perfect crystal, and the semilocal search for the defect's structures."]}}